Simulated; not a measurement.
{"property": "binding of a point defect to a dislocation", "host": "ZnO", "host_structure": "wurtzite", "dislocation": "threading edge (a-type) dislocation", "burgers_vector": "1/3⟨11-20⟩, 3.24 Å long", "line": "[0001]", "glide_plane": "{1-100}", "form": "8 ring (rings as seen along the line)", "defect": "O vacancy", "series": ["Substitutes for O, and its vacancy, at the threading edge (a-type) dislocation (8 ring) in ZnO, by defect", "O vacancy at the dislocations of ZnO, by dislocation"], "definition": "The defect's energy in the perfect crystal less that at its best place found at the core, each over the same cell without it, so that a positive value means attraction. The defect is defined by the atoms added and removed, and may take any shape. The main value has the Fermi level at the middle of each method's own gap, and on each side the charge that HSE06 makes stable there, among those found. The cores' own bands keep their filling.", "cell": "A periodic cell of 680 atoms, 10.4 Å long along the line, has two straight dislocations of opposite sign. Each lies 18 Å from the nearest other, and the cell was strained to cancel its mean stress, except along the line. One dislocation takes the defect.", "method": "Plane-wave PAW DFT in our DFT code, at 0 K, with no vibrations or spin–orbit coupling. Every run has a cutoff of 330 eV (the middle of its fade, and below the program's default for many elements) and Gaussian smearing of 0.01 eV. r²SCAN relaxed the structures, at its own lattice. The values in HSE06 and a dielectric-dependent r²SCAN hybrid (23.0% exact exchange, which is 1/ε∞ in r²SCAN) are single points on those. Each supercell's energy follows our DFT code's search for lower electronic states, magnetic ones included. The reference is a perfect supercell of 672 atoms with the same length along the line. Forces are under 0.02 eV/Å, at the k-point (¼, ¼, ¼). Charged cells have Kumagai and Oba's correction, with r²SCAN's static permittivity (a mean of 9.1), and the two cells are aligned by the potential at the atoms farthest from the cores. A charge counts only where our own test finds its carriers bound to the defect, and not spread through the cell or along a core. A carrier that only a hybrid's own relaxation would trap is missed.", "search": "At the core the learned potential PET-MAD made 62 relaxations, from unlike sites and from random leaps. At each charge of the main search another learned potential relaxed 42 starts. In 44 more in all, a neighbour had filled the vacancy. DFT relaxed 18 structures: the lowest of those and some sites picked for their strain or bonding, and at other charges its own lowest and some with a bond opened. The perfect crystal was searched likewise, with 7 in DFT.", "known_errors": "This kind of calculation missed its small check against measurements. In Si, r²SCAN binds neutral O 44% and neutral B 90% more strongly than measured, and neutral Au 53% more weakly, though measurements average over sites. A weaker check of sites, mostly against images of nitride alloys, passed with 9 of 10: in eight cases in GaN, AlN and diamond (four from one experiment) r²SCAN puts the solute on the observed side of the core, as its size alone would, and in GaN it picks the dislocation that gathers more Al, but not the one that gathers more Mg. Binding energies in other hosts, and the charge levels, are unchecked. In 15 repeats, a cell with 1.8 times the atoms changed r²SCAN's binding by 0.025 eV (3%) on average, and by up to 0.08 eV (20%) for a charged dopant in GaAs. In 5, a longer line changed it by 0.016 eV (1%) on average. In 29 random cases, two searches from different seeds, one twice as wide and neither with exchanges of atoms, gave main values within 0.05 eV in 25. For a vacancy and an interstitial in SiC they differed by 0.6 and 0.7 eV (19 and 66%). In 6 cases the energy at some charge differed by over 0.1 eV, so the other charges and the levels are less sure. On 67 bindings in 14 semiconductors, r²SCAN in VASP differed by 0.024 eV (2%) on average, and at most by 0.18 eV (43%), for Cu in InP. That leaves out five in which VASP ended in another spin state, and those in which it gave no value. In 58 tests of r²SCAN, PBEsol and RPBE on small cells, these settings gave forces within 0.5% of those at 600 eV with the default cores.", "charge": {"at_the_core": 2, "in_the_perfect_crystal": 2}, "binding_energy_eV": {"r²SCAN": 1.93, "HSE06": 2.02, "dielectric-dependent r²SCAN hybrid": 2.04}, "agreement": "All find attraction. They span 0.11 eV, or 6% of their mean size.", "by_charge": {"+2": {"r²SCAN at the core": "2 Zn + 3 O at 2.15–2.63 Å from the defect's middle, 0.0 μB", "r²SCAN in the perfect crystal": "4 Zn at 2.40–2.48 Å from the defect's middle, 0.0 μB", "binding_eV": {"r²SCAN": 1.93, "HSE06": 2.02}}, "+1": {"r²SCAN at the core": "2 Zn at 1.81–1.89 Å from the defect's middle, 1.0 μB, and metastable, as freeing carriers to a band gains 0.07 eV", "r²SCAN in the perfect crystal": "4 Zn at 2.03–2.06 Å from the defect's middle, 1.0 μB"}, "0": {"r²SCAN at the core": "3 Zn at 1.68–1.75 Å from the defect's middle, 0.0 μB", "r²SCAN in the perfect crystal": "4 Zn at 1.73 Å from the defect's middle, 0.0 μB", "binding_eV": {"r²SCAN": 1.36, "HSE06": 1.39}}, "−2": {"r²SCAN at the core": "leaves electrons in a band", "r²SCAN in the perfect crystal": "leaves electrons in a band"}}, "charge_levels": {"about": "Transitions between the charges that count, in eV above the perfect crystal's valence edge, so with no shallow, hydrogen-like ones. HSE06 has only the charges that r²SCAN makes stable in or near its gap, at the core or in the crystal. The core's are given only within the window in which the clean core stays neutral, as judged by the clean array's bands and by opening or forming a bond to trap two carriers, with like trials of one.", "r²SCAN": {"crystal's_gap": 1.26, "in_the_perfect_crystal": {"+2/0": 0.7}, "window": [0.18, 1.19], "at_the_core": {"+2/0": 0.98}, "binding_eV_with_the_Fermi_level_at_the_window's_ends": [1.93, 1.36]}, "HSE06": {"crystal's_gap": 2.54, "in_the_perfect_crystal": {"+2/0": 1.62}, "window": [0.21, 2.45], "at_the_core": {"+2/0": 1.94}, "binding_eV_with_the_Fermi_level_at_the_window's_ends": [2.02, 1.39]}}, "by_place": {"about": "r²SCAN's binding at each unlike place that it relaxed, with the charge 0 there and in the perfect crystal. It leaves out 3 where the defect didn't hold that charge or the other dislocation changed, which may be lower. A vacancy that hopped has no volume here.", "columns": ["x from the core's middle (Å)", "y", "the clean site's volume (% over the crystal's)", "nearest atoms", "binding (eV)"], "rows": [[-0.2, -0.2, -1.1, "3 Zn at 1.68–1.75 Å from the defect's middle", 1.36], [-0.2, -0.2, null, "3 Zn at 1.69–1.76 Å from the defect's middle", 1.36], [-0.2, -0.2, -1.1, "2 Zn at 1.74–1.83 Å from the defect's middle", 0.55], [13.5, 3.1, 0.0, "4 Zn at 1.70–1.79 Å from the defect's middle", -0.07, "between the dislocations"]]}, "structures_in_r²SCAN": {"about": "Of the main states. Atoms are given in Å from the middle of the defect, with z along the line, and at the core y normal to {1-100}. The crystal's nearest neighbours are 1.97 Å apart.", "clean_core": {"period_ang": 5.21, "in_5.21_ang_of_line": {"rings_of_3_4_5_or_7_atoms": {}, "atoms_without_their_four_usual_neighbours": {"O bonded to 3 Zn": 1, "Zn bonded to 3 O": 1}}, "shortest_and_longest_bonds_ang": {"Zn–O": [1.86, 2.1]}, "least_and_greatest_bond_angle_deg": [86, 135]}, "at_the_core": {"ang_from_the_core's_middle": 0.2, "side": "level with its middle", "clean_site's_Voronoi_volume_percent_over_the_crystal's": -1.1, "clean_site's_neighbours": {"Zn": 3}, "electron's_potential_energy_at_the_clean_site_over_the_far_atoms'_eV": 0.45, "nearest_atoms": "2 Zn + 3 O at 2.15–2.63 Å from the defect's middle", "ang_off_its_site": 0.04, "host_atoms_that_moved_over_0.3_bonds": 1, "moment_added_to_the_cell_muB": 0.0, "charge_correction_eV": 0.2, "atoms": ["Zn 1.52 -1.33 0.75", "Zn -1.60 -1.28 0.77", "O 2.44 0.16 0.06", "O -2.55 0.18 0.07", "O -0.07 2.62 0.12", "Zn 1.78 1.96 0.69", "Zn 0.06 0.11 -2.85", "Zn -1.95 1.99 0.70", "O -1.41 -1.09 -2.57", "O 1.37 -1.19 2.64", "Zn 2.62 0.12 -1.90", "O -1.45 -1.15 2.66", "O 1.46 -1.27 -2.62", "O -1.47 -2.97 0.00", "Zn -2.72 0.19 -1.90", "Zn -0.17 2.75 -1.88", "O 1.42 -3.03 0.01", "O 1.35 1.59 -2.62"]}, "in_the_perfect_crystal": {"nearest_atoms": "4 Zn at 2.40–2.48 Å from the defect's middle", "ang_off_its_site": 0.0, "host_atoms_that_moved_over_0.3_bonds": 0, "moment_added_to_the_cell_muB": 0.0, "charge_correction_eV": 0.22, "atoms": ["Zn 0.00 0.00 -2.40", "Zn 2.01 1.16 0.85", "Zn -2.01 1.16 0.85", "Zn 0.00 -2.32 0.85", "O 1.64 0.94 -2.54", "O -1.64 0.94 -2.54", "O 0.00 -1.89 -2.54", "O 1.61 2.82 0.05", "O -1.61 2.82 0.05", "O 3.25 -0.01 0.05", "O -3.25 -0.01 0.05", "O 1.64 -2.81 0.05", "O -1.64 -2.81 0.05", "O 1.62 0.93 2.70", "O -1.62 0.93 2.70", "O 0.00 -1.87 2.70", "Zn 0.00 0.00 3.33"]}}, "run_times": ["r²SCAN relaxation of the host alone in the dipole's cell, with a search for lower electronic states, in our DFT code (680 atoms): 58 s on one H100.", "a search of a defect's sites and shapes, with the learned potential PET-MAD, 2 runs (672 to 680 atoms): 221 to 256 s each on 16 vCPUs (AMD EPYC, Intel Xeon).", "r²SCAN relaxation of the defect in the dipole's cell, with a search for lower electronic states, in our DFT code, 18 runs (679 atoms): 40 to 156 s each on one H100.", "relaxations with a learned potential, and not DFT, 12 runs (671 to 679 atoms): 5 to 24 s each on one shared H100.", "HSE06 single point of the defect in the dipole's cell, with a search for lower electronic states, in our DFT code, 2 runs (679 atoms): 87 s each on one H100.", "HSE06 single point of the host alone in the dipole's cell, with a search for lower electronic states, in our DFT code (680 atoms): 89 s on one H100.", "r²SCAN relaxation of carriers that the clean core traps, in the dipole's cell, with a search for lower electronic states, in our DFT code, 9 runs (680 atoms): 41 to 124 s each on one H100.", "dielectric-dependent r²SCAN hybrid single point of the defect in the dipole's cell, with a search for lower electronic states, in our DFT code (679 atoms): 111 s on one H100.", "dielectric-dependent r²SCAN hybrid single point of the host alone in the dipole's cell, with a search for lower electronic states, in our DFT code (680 atoms): 114 s on one H100.", "r²SCAN relaxation of the host alone in the perfect supercell, with a search for lower electronic states, in our DFT code (672 atoms): 620 s on 32 vCPUs (AMD EPYC).", "r²SCAN relaxation of the defect in the perfect supercell, with a search for lower electronic states, in our DFT code, 7 runs (671 atoms): 40 to 117 s each on one H100.", "HSE06 single point of the defect in the perfect supercell, with a search for lower electronic states, in our DFT code, 2 runs (671 atoms): 83 to 84 s each on one H100.", "HSE06 single point of the host alone in the perfect supercell, with a search for lower electronic states, in our DFT code (672 atoms): 86 s on one H200.", "dielectric-dependent r²SCAN hybrid single point of the defect in the perfect supercell, with a search for lower electronic states, in our DFT code (671 atoms): 110 s on one H100.", "dielectric-dependent r²SCAN hybrid single point of the host alone in the perfect supercell, with a search for lower electronic states, in our DFT code (672 atoms): 106 s on one H200."]}